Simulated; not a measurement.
{"formula": "Pd5Pt5Au2", "space_group": "P-1", "property": "magnetic ground state among collinear orders", "method": {"name": "r²SCAN", "program": "dft", "known_error": "On metals with no moment on V to Ni or in an f shell in our tests, it told rightly whether a magnet has a net moment or is an antiferromagnet in 4 of 7, gave moments to 7 of 18 that have no magnetic order, and made weak magnets' moments several times too large. Its competing phases and elements may have used any of our builds. Put on one zero, their energies agreed within 0.13 meV per atom in nine of ten, but about one magnetic run in fifty ended in another state."}, "notes": ["The moments are spins alone, and a site's is that within a sphere whose radius is about 0.4 of its atom's shortest bond.", "A label such as Pd1 counts that element's sites, in the structure's order.", "The values with spin–orbit coupling rest on a further run, with no atom moved and the spins started along c. All the others leave it out."], "caution": "Some of these results are doubtful; see the notes after them.", "structure": {"cell": {"a": 4.853, "b": 4.847, "c": 9.247, "alpha": 94.29, "beta": 95.5, "gamma": 119.92}, "sites": [["Pd", "1a", 0, 0, 0], ["Pd", "2i", 0.1614, 0.8293, 0.5006], ["Pd", "2i", 0.2518, 0.2512, 0.7493], ["Pt", "1h", 0.5, 0.5, 0.5], ["Pt", "2i", 0.0862, 0.4182, 0.2504], ["Pt", "2i", 0.3279, 0.6616, 0.0004], ["Au", "2i", 0.4175, 0.0839, 0.2511]], "relaxed_in": "r²SCAN", "starting_structure": "a calculated one from the Alexandria database"}, "values": {"magnetic_order": "ferromagnetic", "kind_of_order_is_decided_in_this_method": false, "net_moment_μB_per_formula_unit": 2.64, "magnetisation_T": 0.17, "site_moments_μB": {"Pd1": 0.22, "Pd2": 0.26, "Pd3": 0.23, "Pt1": 0.31, "Pt2": 0.27, "Pt3": 0.29, "Au": 0.05}, "spin_polarisation_at_fermi_level_percent": -20, "with_spin_orbit": {"net_spin_moment_μB_per_formula_unit": 0.0}, "without_it_on_the_same_k_points": {"net_spin_moment_μB_per_formula_unit": 0.57}, "list_of_orders": [{"order": "parallel spins", "energy_meV_per_magnetic_atom": 0}, {"order": "no moments", "energy_meV_per_magnetic_atom": 2.7}]}, "ground_state": {"method": "r²SCAN", "program": "dft", "energy_above_hull_meV_per_atom": 55}, "notes_on_the_results": {"notes": ["By their coarse meshes of k-points, the list's energies can be several meV off.", "The polarisation is averaged over about 0.1 eV, and is negative since it favours the minority spin.", "The magnetic order is undecided, since the lowest states are too close to rank with confidence. One of them has no moments, and the values are for another. DFT often gives a metal weak moments that the real one lacks, so this one's may not be real.", "This is the lowest state found from ten collinear starts. The list's distances and energies, per Pd or Pt atom, are from rougher runs with fewer k-points, on the structure relaxed from parallel spins. With the two compared states relaxed and with the full k-points, the best other state lies 1.5 meV per Pd or Pt atom higher.", "Its states at the Fermi level have no value with spin–orbit coupling, since the ground state and the further runs with it and without it don't all have the same net moment, which may or may not be the coupling's doing.", "The moments vanish in a run with spin–orbit coupling, so the magnetic order that is given may exist only without it."]}}